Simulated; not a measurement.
{"formula": "Na3Ce3GeS8", "space_group": "R-3m", "property": "orbital make-up of the electronic states", "method": {"name": "r²SCAN+rVV10, with Löwdin's projections of the states", "program": "our DFT code", "known_error": "In our tests on 61 crystals, our DFT code and VASP agreed within 0.05 eV on a centre and 1 point on a share nine times in ten, but another choice of orbitals often changes a share by 10 to 60% of itself, and typically moves a centre by 0.1 eV, or by 0.3 for an early metal's d and 0.7 for a metal's p."}, "notes": ["Our DFT code projects the states on free atoms' orbitals, made orthogonal by Löwdin's method, and our own script averages over energy, so counts and shares are approximate.", "A shell's centre is the mean energy of the middle 80% of its filled states, over all its element's atoms, and its marks are the means around their 10% and 90% points. Its count includes its share of the bonds, so a formally empty shell has one too.", "Energies are from the Fermi level, and states are counted down to −12 eV, or −17 for Ce 5d, Ge 4s, Ge 4p and S 3p. A shell may have gaps between its marks, so its centre is a mean and needn't be a level. Weight in a distant band can pull a mark far out, and the centre too.", "Densities of states are of both spins, and are converged to about 5%, except beside narrow peaks and in dips. Those at the Fermi level are averaged over about 0.1 eV, so beside a steep edge they take in its tail.", "Most metals' empty p shells aren't projected on, so their neighbours' counts and shares take in part of that weight.", "The d shell of Ce is wide enough to take in part of the neighbours' states, so its weight in the filled states and at the Fermi level can be too high.", "These states are calculated without spin–orbit coupling, which would split Ce 4f.", "The remaining notes are on the crystal's structure and ground state.", "r²SCAN leaves the 4f electron of trivalent Ce at the Fermi level, which can make an insulator a metal. A partly filled 4f shell has several states in r²SCAN, and a calculation can end in one that is up to 0.1 eV per atom above the lowest.", "r²SCAN+rVV10 can give a metal moments that are too large, or that the real one lacks, and can choose the wrong order."], "caution": "The crystal's structure or ground state is in some doubt; see the notes after the results.", "structure": {"cell": {"a": 8.084, "c": 19.324}, "sites": [["Na", "9d", 0.5, 0, 0.5], ["Ce", "9e", 0.5, 0, 0], ["Ge", "3a", 0, 0, 0], ["S", "6c", 0, 0, 0.2534], ["S", "18h", 0.1637, 0.8363, 0.0732]], "relaxed_in": "r²SCAN+rVV10", "starting_structure": "a calculated one from the Alexandria database"}, "values": {"filled_shells": {"Ce 5d": {"electrons_per_atom": 2.0, "centre_eV": null, "lower_mark_eV": null, "upper_mark_eV": -1.6}, "Ce 4f": {"electrons_per_atom": 1.0, "centre_eV": -1.14, "lower_mark_eV": -2.6, "upper_mark_eV": 0.0}, "Ge 4s": {"electrons_per_atom": 1.9, "centre_eV": -6.0, "lower_mark_eV": -10.5, "upper_mark_eV": -0.2}, "Ge 4p": {"electrons_per_atom": 1.8, "centre_eV": null, "lower_mark_eV": null, "upper_mark_eV": -2.3}, "S 3p": {"electrons_per_atom": 4.7, "centre_eV": -2.52, "lower_mark_eV": -3.8, "upper_mark_eV": -1.5}}, "states_at_the_fermi_level_per_eV_per_atom": 1.0, "mean_states_per_eV_per_atom_in_ranges_from_the_fermi_level": {"−1.5 to 0 eV": 0.28, "−0.3 to 0 eV": 0.44, "0 to 0.3 eV": 0.46, "0 to 1.5 eV": 1.83}, "shares_at_the_fermi_level_percent": {"Ce 4f": 94, "S 3p": 3, "Ge 4s": 1, "Ce 5d": 1}, "states_at_the_fermi_level_per_eV_per_atom_of_its_element": {"Ce 5d": 0.04, "Ce 4f": 4.74, "Ge 4s": 0.22, "Ge 4p": 0.003, "S 3p": 0.056}}, "ground_state": {"method": "r²SCAN+rVV10", "program": "our DFT code", "energy_above_hull_meV_per_atom": 104, "magnetic_order": "ferromagnetic", "kind_of_order_is_decided_in_this_method": false}, "notes_on_the_results": {"notes": ["Part of Ce 5d lies far down, among the s bands, which pull its lower mark down to −12.3 eV, and can pull its centre too, which comes out at −4.07 eV, so neither is given as a value.", "Part of Ge 4p lies far down, among the s bands, which pull its lower mark down to −12.0 eV, and can pull its centre too, which comes out at −4.54 eV, so neither is given as a value.", "Within 1.5 eV of the Fermi level the density of states, per eV and atom and averaged over about 0.1 eV, is highest (4.27) at +0.85 eV. It stays above half of that from +0.68 to +1.18 eV. Within 1.5 eV of the Fermi level it is lowest (0.024) at −1.05 eV.", "The remaining notes are on the crystal's structure and ground state.", "The magnetic order is undecided, since the lowest states are too close to rank with confidence.", "The ground state's Fermi level lies less than 0.1 eV below a gap of about 0.3 eV, with 2 holes between them for every 15 atoms."]}, "run_times": {"this_property": ["Our DFT code, r²SCAN+rVV10 single point with density of states (15 atoms, 6×6×6 k-mesh, 10×10×10 k-mesh for the density of states, spin-polarised): 6.0 min on 16 vCPUs (Intel Xeon)."]}}